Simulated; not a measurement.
{"formula": "Ag2BiAlS4", "space_group": "Pmn2_1", "property": "elastic stiffness", "method": {"name": "r²SCAN, from the stresses under strains of about 1% with the atoms relaxed, at 0 K", "program": "dft", "known_error": "In our tests of r²SCAN on semiconductors and insulators without moments, the bulk modulus was typically 6% from the measured one (167 crystals), and the shear modulus 4%, mostly too high (57)."}, "notes": ["The constants are the independent ones, in Voigt's notation, with x along a and y in the plane of a and b.", "The first three moduli are a polycrystal's, as Hill's means of Reuss's and Voigt's bounds, and they give the sound speeds and the Debye temperature. The hydrostatic bulk modulus is a single crystal's, in the limit of zero pressure. The minimum conductivity is Cahill's estimate of what vibrations alone would carry in the same solid fully disordered, at high temperature, and isn't the crystal's.", "An elastically stable crystal can still have unstable vibrations.", "The values leave out spin–orbit coupling.", "The remaining notes are on the crystal's structure and ground state.", "r²SCAN puts Cu's and Ag's filled d levels too high, so such a compound's gap is typically 0.6 to 1.1 eV too narrow, and can close.", "With spin–orbit coupling a gap in r²SCAN is usually too narrow, so it needn't be nearer the real one than the gap without."], "values": {"bulk_modulus_GPa": 47.0, "shear_modulus_GPa": 12.6, "young_modulus_GPa": 34.8, "poisson_ratio": 0.38, "elastically_stable": true, "elastic_constants_GPa": {"C11": 111, "C12": 48.3, "C13": 50.8, "C22": 51.9, "C23": 25.1, "C33": 69.3, "C44": 6.3, "C55": 13.8, "C66": 13.2}, "density_g_per_cm3": 5.04, "hydrostatic_bulk_modulus_GPa": 40.7, "bulk_modulus_bounds_GPa": [40.7, 53.4], "shear_modulus_bounds_GPa": [11.4, 13.8], "universal_anisotropy_index": 1.4, "bulk_over_shear_modulus": 3.73, "young_moduli_along_x_y_z_GPa": [52.7, 30.7, 45.7], "linear_compressibilities_along_x_y_z_per_TPa": [-3.39, 17.3, 10.7], "longitudinal_sound_speed_km_per_s": 3.56, "transverse_sound_speed_km_per_s": 1.58, "mean_sound_speed_km_per_s": 1.79, "debye_temperature_K": 185, "minimum_lattice_thermal_conductivity_W_per_m_K": 0.45}, "structure": {"cell": {"a": 8.925, "b": 6.715, "c": 6.375}, "sites": [["Ag", "4b", 0.2522, 0.1902, 0], ["Bi", "2a", 0, 0.2893, 0.4774], ["Al", "2a", 0, 0.6643, 0.9981], ["S", "2a", 0, 0.3439, 0.8862], ["S", "2a", 0, 0.6601, 0.3584], ["S", "4b", 0.2065, 0.8218, 0.8936]], "relaxed_in": "r²SCAN", "starting_structure": "a calculated one from the Alexandria database"}, "ground_state": {"method": "r²SCAN", "program": "dft", "energy_above_hull_meV_per_atom": 56, "magnetic_order": "none"}, "run_times": {"this_property": ["r²SCAN relaxation in a fixed cell for the elastic constants, 7 runs (16 atoms, 72 k-points): from 19 s (4 steps) to 41 s (6 steps) on 16 vCPUs (AMD EPYC), summing to 3.6 min."]}}